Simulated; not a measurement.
{"formula": "AuSn4", "space_group": "Ccce", "property": "relaxed structure and ground state", "method": {"name": "LDA", "program": "dft", "in_general": "The crystal is relaxed with density functional theory in a plane-wave PAW code, using LDA, the local density approximation, with spin. DFT starts from a learned potential's guess (PET-MAD or PET-OMat) where that lies near the starting structure, and from the starting structure too where the guess goes far. A few collinear magnetic orders are tried wherever a moment survives, and the relaxation keeps the starting symmetry unless such an order lowers it. All this is at 0 K, for perfectly ordered crystals, without zero-point energy, spin–orbit coupling, a Hubbard U or long-range dispersion forces.", "caveats": ["Its PAW files were made for PBE, and in tests two programs' LDA formation energies typically differed by 0.01 eV per atom, and by 0.02 in oxides."]}, "values": {"volume_Å3_per_atom": 24.21, "density_g_per_cm3": 9.21, "formation_energy_eV_per_atom": -0.105, "band_gap_eV": 0.0, "magnetic_order": "none"}, "structure": {"origin_choice": 2, "cell": {"a": 6.458, "b": 11.678, "c": 6.421}, "sites": [["Au", "4a", 0, 0.25, 0.25], ["Sn", "16i", 0.1638, 0.1191, 0.5837]], "relaxed_in": "LDA", "starting_structure": "a calculated one from the Materials Project", "before_relaxation": {"space_group": "Ccce", "origin_choice": 2, "cell": {"a": 6.494, "b": 11.966, "c": 6.567}, "sites": [["Au", "4a", 0, 0.25, 0.25], ["Sn", "16i", 0.1645, 0.119, 0.5827]]}}, "measured": ["Measured at an unlisted temperature, in space group Aea2: a = 6.512 Å, b = 6.516 Å and c = 11.707 Å (Journal of the Less Common Metals, 1984; COD 1510307). The relaxed volume is 2.5% smaller. The relaxed crystal is more symmetric than the measured one: its cell's shape differs by strains of up to 0.6%, and its atoms are displaced by up to 0.09 Å."], "notes_on_the_results": {"notes": ["Relaxed AuSn₄: space group Ccce, 10 atoms in the primitive cell, 24.21 Å³ per atom, 9.21 g/cm³", "Neighbours: Au has 8 Sn (4 at 2.84 and 4 at 2.86 Å) [square antiprism]. Sn has 2 Au at 2.84 and 2.86 Å and 10 Sn (2 at 3.00 to 3.01 and 8 at 3.40 to 3.73 Å).", "Formation energy: −0.105 eV per atom, from fcc Au (space group Fm-3m) and white Sn (space group I4_1/amd; LDA puts this form 18 meV per atom lower than grey Sn).", "Magnetism: no moments survive from a start with parallel spins.", "Band gap (LDA): none, so it is a metal. The density of states at the Fermi level, averaged over about 0.1 eV, is 0.44 per eV per atom."]}, "run_times": {"this_calculation": ["The learned potential PET-MAD, first guess at the structure, which DFT may not use (10 atoms): 12 s on 4 vCPUs (AMD EPYC).", "LDA single point, 4 runs (10 atoms): from 8 s (36 k-points, spin-polarised) to 25 s (448 k-points) on 4 vCPUs (Intel Xeon), summing to 52 s.", "LDA relaxation (10 atoms, 144 k-points, 5 steps): 18 s on 4 vCPUs (Intel Xeon).", "LDA relaxation (10 atoms, 448 k-points, 4 steps): 16 s on 16 vCPUs (Intel Xeon).", "LDA single point with band energies (10 atoms, 200 k-points, bands at 166 k-points): 38 s on 16 vCPUs (Intel Xeon).", "Together these used 20 vCPU-minutes."]}}